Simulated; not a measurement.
{"formula": "V6Cr5Mn", "space_group": "Immm", "property": "magnetic ground state among collinear orders", "method": {"name": "r²SCAN", "program": "dft", "known_error": "On metals of V to Ni other than oxides and halides in our tests, it told rightly whether a magnet has a net moment or is an antiferromagnet in 82 of 96, made strong magnets' net moments 14% too large on average, and gave moments to 13 of 22 that have no magnetic order. Its competing phases and elements may have used any of our builds. Put on one zero, their energies agreed within 0.13 meV per atom in nine of ten, but about one magnetic run in fifty ended in another state."}, "notes": ["The moments are spins alone, and a site's is that within a sphere whose radius is about 0.4 of its atom's shortest bond.", "A label such as V1 counts that element's sites, in the structure's order.", "Moments that are too large can reverse the polarisation's sign, as they do in iron.", "r²SCAN puts the magnetic metals Cr, Fe and Co too low in energy beside many of their compounds, so one that has been made can seem unstable, most of all where that element is among its competing phases.", "In our tests r²SCAN made most magnetic metals' net moments too large, a few by over half. A weak moment can be several times too large, and even a large one may not be real."], "caution": "Some of these results are doubtful; see the notes after them.", "values": {"magnetic_order": "ferrimagnetic", "kind_of_order_is_decided_in_this_method": true, "net_moment_μB_per_formula_unit": 3.43, "magnetisation_T": 0.26, "site_moments_μB": {"V1": -1.16, "V2": -1.09, "Cr1": 1.72, "Cr2": 1.7, "Cr3": 1.73, "Mn": 2.06}, "spin_polarisation_at_fermi_level_percent": -68, "list_of_orders": [{"order": "the ground state's order (spins opposed in all of the Cr3–V1 pairs at 2.54 Å and all of the Cr2–V2 pairs at 2.55 Å)", "energy_meV_per_magnetic_atom": 0}, {"order": "spins opposed in all of the Cr3–V1 pairs at 2.54 Å and 2/3 of the Cr2–V2 pairs at 2.55 Å (0.7 to 1.2 μB on V and 1.2 to 1.6 μB on Cr)", "energy_meV_per_magnetic_atom": 24}, {"order": "spins opposed in all of the Cr3–V1 pairs at 2.54 Å and 2/3 of the Cr2–V2 pairs at 2.55 Å (0.7 to 1.2 μB on V and 1.1 to 1.6 μB on Cr)", "energy_meV_per_magnetic_atom": 24}]}, "structure": {"cell": {"a": 4.161, "b": 5.88, "c": 12.47}, "sites": [["V", "4g", 0, 0.2497, 0], ["V", "8l", 0, 0.2503, 0.3331], ["Cr", "2b", 0, 0.5, 0.5], ["Cr", "4i", 0, 0, 0.1666], ["Cr", "4j", 0.5, 0, 0.334], ["Mn", "2c", 0.5, 0.5, 0]], "relaxed_in": "r²SCAN", "starting_structure": "a calculated one from the Alexandria database"}, "ground_state": {"method": "r²SCAN", "program": "dft", "energy_above_hull_meV_per_atom": 17}, "notes_on_the_results": {"notes": ["By their coarse meshes of k-points, the list's energies can be several meV off.", "The polarisation is averaged over about 0.1 eV, and is negative since it favours the minority spin.", "Spins are opposed in all of the Cr3–V1 pairs at 2.54 Å and in all of the Cr2–V1 pairs at 2.54 Å.", "This is the lowest state found from 70 collinear starts. The list's distances and energies, per V or Cr or Mn atom, are from rougher runs with fewer k-points, on the structure relaxed from parallel spins. Some spins of a parallel start turned over by themselves, so there is no relaxed parallel state to compare with. The list leaves out the state without moments, which lies at +57."]}}